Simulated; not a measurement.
{"formula": "Sr3CaSn4O12", "space_group": "Pm", "property": "orbital make-up of the electronic states", "method": {"name": "r²SCAN, with Löwdin's projections of the states", "program": "our DFT code", "known_error": "In our tests on 61 crystals, our DFT code and VASP agreed within 0.05 eV on a centre and 1 point on a share nine times in ten, but another choice of orbitals often changes a share by 10 to 60% of itself, and typically moves a centre by 0.1 eV, or by 0.3 for an early metal's d and 0.7 for a metal's p."}, "notes": ["Our DFT code projects the states on free atoms' orbitals, made orthogonal by Löwdin's method, and our own script averages over energy, so counts and shares are approximate.", "A shell's centre is the mean energy of the middle 80% of its filled states, over all its element's atoms, and its marks are the means around their 10% and 90% points. Its count includes its share of the bonds, so a formally empty shell has one too.", "What a shell has below the lowest energy that is counted, as in the 2s bands of N, O and F, is left out, so its count can be short.", "Energies are from the valence-band top, and states are counted down to −12 eV, or −17 for Sn 5s. A shell may have gaps between its marks, so its centre is a mean and needn't be a level. Weight in a distant band can pull a mark far out, and the centre too.", "The shares of the highest filled and the lowest empty state are means over any states that are degenerate with them. Those within 0.3 eV can differ, since a flatter band nearby can outweigh that state.", "The rest of the states lies in shells that aren't named, such as most elements' outer s, or in no orbital, as between the atoms. Most metals' empty p shells aren't projected on, so their neighbours' counts and shares take in part of that weight.", "The empty d shells of Sr and Ca are projected on for the shares, and not for the counts.", "The d shells of Sr and Ca are wide enough to take in part of the neighbours' states, so their weight in the filled states can be too high.", "These states are calculated without spin–orbit coupling, which would split Sn 5p.", "The remaining notes are on the crystal's structure and ground state.", "The gap in r²SCAN is typically 20 to 30% too narrow, by our tests."], "values": {"filled_shells": {"Sn 5s": {"electrons_per_atom": 0.6, "centre_eV": -6.4, "lower_mark_eV": -9.3, "upper_mark_eV": -3.9}, "Sn 5p": {"electrons_per_atom": 0.9, "centre_eV": -3.54, "lower_mark_eV": -5.4, "upper_mark_eV": -1.8}, "O 2p": {"electrons_per_atom": 5.2, "centre_eV": -1.61, "lower_mark_eV": -4.5, "upper_mark_eV": -0.4}}, "shares_within_0.3_eV_of_the_valence_band_top_percent": {"O 2p": 95, "Sr 4d": 2, "Ca 3d": 1, "the rest": 2}, "shares_within_0.3_eV_of_the_conduction_band_bottom_percent": {"Sn 5s": 42, "O 2p": 23, "Sn 5p": 1, "the rest": 34}, "shares_of_the_highest_filled_state_percent": {"O 2p": 96, "Sr 4d": 2, "the rest": 2}, "shares_of_the_lowest_empty_state_percent": {"Sn 5s": 41, "O 2p": 22, "the rest": 37}}, "structure": {"cell": {"a": 5.672, "b": 8.047, "c": 5.721, "beta": 89.93}, "sites": [["Sr", "1a", 0, 0, 0], ["Sr", "1a", 0.4836, 0, 0.4932], ["Sr", "1b", 0.4975, 0.5, 0.5594], ["Ca", "1b", 0.9841, 0.5, 0.0738], ["Sn", "2c", 0.4922, 0.2523, 0.0279], ["Sn", "2c", 0.993, 0.2517, 0.5307], ["O", "1a", 0.5627, 0, 0.0372], ["O", "1a", 0.9206, 0, 0.5507], ["O", "1b", 0.0632, 0.5, 0.4916], ["O", "1b", 0.4007, 0.5, 0.0158], ["O", "2c", 0.2069, 0.2113, 0.244], ["O", "2c", 0.2836, 0.2151, 0.7393], ["O", "2c", 0.708, 0.288, 0.3127], ["O", "2c", 0.787, 0.299, 0.8224]], "relaxed_in": "r²SCAN", "starting_structure": "a calculated one from the Materials Project"}, "ground_state": {"method": "r²SCAN", "program": "our DFT code", "energy_above_hull_meV_per_atom": 8, "magnetic_order": "none"}, "run_times": {"this_property": ["Our DFT code, r²SCAN single point with density of states, 2 runs (20 atoms, 75 k-points, 700-point k-mesh for the density of states): 77 to 80 s each on 16 vCPUs (AMD EPYC).", "Of these, the runs added for the analysis of the shells (methods run: r²SCAN) used 21 vCPU-minutes.", "Of these, the runs added for the analysis of the band edges (methods run: r²SCAN) used 21 vCPU-minutes.", "A calculation may also rest on runs that weren't added for it."]}}